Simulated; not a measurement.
{"formula": "CaNiGe", "space_group": "P4/nmm", "property": "surface energy and work function", "of": {"face": "(1 0 1)", "termination": "Ge, with Ni at 0.65 Å beneath it as cut"}, "method": {"name": "r²SCAN on a slab", "program": "dft", "known_error": "In our r²SCAN tests, work functions were 0.2 eV too low on average and up to 0.7 (37 faces of 16 crystals), and five elements' mean surface energies within 21% of measurement; compounds' are untested."}, "notes": ["The slab has no spin, so any moment that Ni would take up at the face is left out.", "The surface stress is rough: in our test on one face of a metal, it went from 0.8 to 1.9 N/m with the mesh and the thickness.", "The slab is bare and stoichiometric. A learned potential (PET-OMat) chose its cut and starting positions, from which r²SCAN relaxed it. A reconstruction may have been missed, and no other thickness was tried.", "The remaining notes are on the crystal's structure and ground state.", "A real form can lie above another if it is made at high pressure or temperature. DFT can also misrank two forms, as r²SCAN puts rutile above anatase, and hcp Co above bcc."], "values": {"surface_energy_J_per_m2": 1.1, "work_function_eV": 4.09, "tensile_surface_stress_averaged_over_directions_N_per_m": 0.2, "outer_atoms_move_out_from_slab_middle_A": {"Ge": -0.1}}, "structure": {"origin_choice": 2, "cell": {"a": 4.16, "c": 6.609}, "sites": [["Ca", "2c", 0.25, 0.25, 0.3203], ["Ni", "2a", 0.75, 0.25, 0], ["Ge", "2c", 0.25, 0.25, 0.816]], "relaxed_in": "r²SCAN", "starting_structure": "a calculated one from the Materials Project", "slab": {"atoms": 24, "thickness_A": 14.1, "surface_cell": {"a": 4.16, "b": 7.81, "gamma": 90.0}}}, "ground_state": {"method": "r²SCAN", "program": "dft", "energy_above_hull_meV_per_atom": 22, "magnetic_order": "none"}, "notes_on_the_results": {"notes": ["The cut breaks 18.5 Ca–Ge (3.08 to 3.28 Å), 6.2 Ca–Ca (3.78 Å), 6.2 Ca–Ni (2.97 Å), 6.2 Ni–Ge (2.41 Å) and 6.2 Ni–Ni (2.94 Å) bonds per nm², for the two new faces together.", "The remaining notes are on the crystal's structure and ground state.", "The crystal lies 22 meV per atom above another structure of this formula, one from Alexandria in space group P2_1/c."]}, "run_times": {"this_property": ["The learned potential PET-OMat, first guess at the structure, which DFT may not use (6 atoms): 11 s on 4 vCPUs (AMD EPYC).", "The learned potential PET-OMat, screening and relaxations of candidate slabs, 3 runs (at most 112 atoms): from 29 s (1 face) to 1.9 min (12 faces) on 16 vCPUs, summing to 3.0 min.", "r²SCAN relaxation in a fixed cell, 4 runs (cell with vacuum): from 11 s (12 atoms, 81 k-points, 4 steps) to 2.6 min (48 atoms, 27 k-points, 5 steps) on 16 vCPUs (AMD EPYC), summing to 4.3 min.", "r²SCAN single point, 4 runs: from 20 s (6 atoms, 1,690 k-points) to 47 s (6 atoms, 1,729 k-points) on 4 vCPUs (AMD EPYC), summing to 2.1 min.", "r²SCAN single point, 4 runs: from 21 s (12 atoms, 1,040 k-points) to 3.2 min (48 atoms, 65 k-points, cell with vacuum) on 16 vCPUs (AMD EPYC), summing to 4.7 min.", "Together these used 3.3 vCPU-hours.", "These runs were for 4 cuts of its faces together."]}}